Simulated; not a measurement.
{"formula": "C2H2BrN3", "space_group": "Pbca", "property": "Bader charges", "method": {"name": "r²SCAN+rVV10, with Bader's analysis of the density", "program": "our DFT code", "known_error": "In our tests on over 100 crystals, our DFT code's and VASP's mean charges of an element differed by 0.01 e in the median, and by about 0.3 e at most, in perchlorates, where our DFT code's match a calculation with all the electrons."}, "notes": ["Sites are numbered by element in the order of the structure's list, and are given only where an element's atoms differ by 0.05 e or more.", "A Bader charge is not an oxidation state: in a salt it's usually smaller, and in an alloy it also counts how the atoms share the space.", "Our own script averages the atoms' charges, and gives any maximum of the density on a bond between two like atoms of a non-metal or metalloid to those atoms.", "The remaining notes are on the crystal's structure and ground state.", "In a crystal of molecules, the gap in r²SCAN+rVV10 was typically 35 to 45% narrower than by G₀W₀ in our tests."], "values": {"mean_charges_e": {"C": 1.08, "H": 0.36, "N": -0.96, "Br": 0.01}, "charges_of_unlike_sites_e": {"H1": 0.16, "H2": 0.55, "N1": -0.72, "N2": -1.27, "N3": -0.9}, "mean_basin_volumes_Å3": {"C": 8.0, "H": 3.8, "N": 14.5, "Br": 34.1}}, "structure": {"cell": {"a": 7.872, "b": 9.873, "c": 10.443}, "sites": [["C", "8c", 0.1398, 0.1027, 0.3858], ["C", "8c", 0.2206, 0.5471, 0.5478], ["H", "8c", 0.1503, 0.5469, 0.6365], ["H", "8c", 0.2446, 0.1667, 1.0025], ["N", "8c", 0.1422, 0.5306, 0.8788], ["N", "8c", 0.2221, 0.1565, 0.4871], ["N", "8c", 0.2335, 0.564, 0.9843], ["Br", "8c", 0.0312, 0.2107, 0.2643]], "relaxed_in": "r²SCAN+rVV10", "starting_structure": "a measured one from the Crystallography Open Database"}, "ground_state": {"method": "r²SCAN+rVV10", "program": "our DFT code", "energy_above_hull_meV_per_atom": 294, "magnetic_order": "none"}, "notes_on_the_results": {"notes": ["The remaining notes are on the crystal's structure and ground state.", "Its volume ends 6% smaller than in the measured structure from which it began. The calculation leaves out thermal and zero-point expansion."]}, "run_times": {"this_property": ["Our DFT code, r²SCAN+rVV10 single point with Bader charges (64 atoms, 54 k-points): 22 s on 16 vCPUs (Intel Xeon)."]}}